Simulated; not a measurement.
{"formula": "YCrUO6", "space_group": "P-31c", "property": "relaxed structure and formation energy", "method": {"name": "r²SCAN+U (U = 1 eV on Cr and 1 eV on uranium)", "program": "dft", "known_error": "On oxides and halides of Ce and uranium in our tests, it missed measured formation enthalpies by 0.04 eV per atom on average."}, "notes": ["A learned potential took the relaxation's first steps, and DFT finished it. No distortion of lower symmetry was looked for, except any that an order of spins or orbitals brings, so the crystal may be unstable against one.", "The values with spin–orbit coupling rest on a further run, with no atom moved and the spins started along c. All the others leave it out.", "The hull is built from a list of measured and predicted phases of these elements, in the same method. Most of those were relaxed by a learned potential and then loosely by DFT, which in a few left the potential's cell as it was.", "The energies of the metals with a U, and of O₂, F₂ and Cl₂, each have a shift that is fitted to measured formation enthalpies.", "Our list of phases has no other structure of this formula, so none was compared.", "Uranium has no stable isotope, so this crystal is radioactive.", "Its gap is called direct or indirect in the zone of the magnetic cell, which is twice as large as the crystal's primitive cell and folds its bands.", "The formation energy isn't corrected for spin–orbit coupling.", "In our tests on oxides, the gap in r²SCAN with a U missed measured ones by 0.5 eV on average, and was about as often too wide as too narrow.", "With spin–orbit coupling a gap in r²SCAN+U is usually too narrow, so it needn't be nearer the real one than the gap without.", "r²SCAN+U can choose the wrong magnetic order, or give one to a crystal that really has none."], "caution": "Some of these results are doubtful; see the notes after them.", "values": {"formation_energy_eV_per_atom": -3.189, "energy_above_hull_meV_per_atom": 50, "band_gap_eV": 1.78, "gap_is_direct": false, "least_direct_gap_eV": 1.79, "density_g_per_cm3": 6.65, "volume_Å3_per_atom": 13.18, "magnetic_order": "antiferromagnetic", "kind_of_order_is_decided_in_this_method": false, "net_moment_μB_per_formula_unit": 0.0, "band_gap_with_spin_orbit_eV": 1.61, "dimensions_of_bonding": 3, "is_polar": false, "nearest_neighbours_Å": {"Cr–O": 1.99, "U–O": 2.08, "Y–O": 2.3}, "neighbours": {"Y": "6 O at 2.30 Å [YO₆ octahedron]", "Cr": "6 O at 1.99 Å [CrO₆ octahedron, angles 85 to 93°]", "U": "6 O at 2.08 Å [UO₆ octahedron, angles 80 to 95°]", "O": "1 Cr at 1.99 Å, 1 U at 2.08 Å and 1 Y at 2.30 Å"}, "shortest_distances_of_other_pairs_Å": {"Cr–U": 3.07, "Y–Cr": 3.91, "Y–U": 3.91}, "lowest_mixture_of_other_formulas": [{"formula": "Cr2UO6", "space_group": "P-31m", "share_of_atoms": 0.5, "formation_energy_eV_per_atom": -2.734, "structure_is_from": "the Materials Project"}, {"formula": "Y2UO6", "space_group": "Immm", "share_of_atoms": 0.5, "formation_energy_eV_per_atom": -3.745, "structure_is_by_analogy": true}], "energy_above_that_mixture_meV_per_atom": 50}, "structure": {"cell": {"a": 5.319, "c": 9.685}, "sites": [["Y", "2b", 0, 0, 0], ["Cr", "2c", "1/3", "2/3", 0.25], ["U", "2d", "2/3", "1/3", 0.25], ["O", "12i", 0.0129, 0.3578, 0.138]], "relaxed_in": "r²SCAN+U (U = 1 eV on Cr and 1 eV on uranium)", "before_relaxation": {"source": "a calculated one from the Alexandria database", "space_group": "P-31c", "cell": {"a": 5.376, "c": 9.791}, "sites": [["Y", "2b", 0, 0, 0], ["Cr", "2c", "1/3", "2/3", 0.25], ["U", "2d", "2/3", "1/3", 0.25], ["O", "12i", 0.0089, 0.3552, 0.1381]]}}, "notes_on_the_results": {"notes": ["The lowest orders that were compared lie within 1 meV per magnetic atom of each other, so in this method the crystal would order only below about 10 K, if at all, unless other pairs of spins couple more strongly.", "Through its 6 O, Y shares corners with 6 Cr and 6 U. Through its 6 O, Cr shares edges with 3 U, and corners with 6 Y. Through its 6 O, U shares edges with 3 Cr, and corners with 6 Y.", "The formation energy is relative to hcp Y (ferromagnetic in r²SCAN, unlike the real metal; the moments lower that metal by about 40 meV per Y atom), Cr's fitted energy, uranium's fitted energy and O₂'s fitted energy.", "The magnetic order is undecided, since the lowest states are too close to rank with confidence.", "The gap depends on the order: in r²SCAN+U and on the same k-points, another state, with a net moment of 3.0 μB per formula unit, has a gap that is 0.22 eV narrower.", "Occupations of the d and f shells' natural orbitals, out of 1 for each spin, with U = 1 eV on Cr and 1 eV on uranium: Cr, majority 0.97 × 3, 0.31 × 2 and minority 0.24 × 2, 0.10, 0.09, 0.08; U, majority 0.31, 0.30, 0.28, 0.13 × 2, 0.12, 0.01 and minority 0.30, 0.29, 0.27, 0.13, 0.12 × 2, 0.01.", "Its band edges weren't searched for again with spin–orbit coupling, so its gap with that may be too wide."]}, "run_times": {"relaxation_and_ground_state": ["The learned potential PET-OMat, first guess at the structure, which DFT may not use (18 atoms): 10 s on 4 vCPUs (Intel Xeon).", "r²SCAN+U single point, 5 runs: from 13 s (18 atoms, 48 k-points, spin-polarised) to 39 s (36 atoms, 16 k-points, spin-polarised, light settings) on 4 vCPUs, summing to 1.9 min.", "r²SCAN+U single point, 6 runs (spin-polarised): from 11 s (36 atoms, 16 k-points, light settings) to 2.8 min (36 atoms, 96 k-points) on 16 vCPUs, summing to 4.3 min.", "r²SCAN+U relaxation (18 atoms, 48 k-points, spin-polarised, 5 steps): 70 s on 16 vCPUs (Intel Xeon).", "r²SCAN+U single point with band energies, 3 runs (36 atoms, spin-polarised): from 17 s (16 k-points, bands at 14 k-points) to 63 s (96 k-points, bands at 20 k-points) on 16 vCPUs, summing to 2.3 min.", "r²SCAN+U+SOC single point with band energies (36 atoms, 16 k-points, bands at 14 k-points): 7.1 min on 16 vCPUs (Intel Xeon).", "Together these used 4.1 vCPU-hours."]}}